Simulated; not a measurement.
{"step": "MoOCl4* → MoOCl3* + Cl*", "covered_by": "Cl*, 8 in the cell, or 6.5 a nm²", "face": "tetragonal MoSi₂(112)", "about": "Part of a network of reactions for the thermal atomic layer deposition of MoSi2 on itself. The slab was cut from the crystal at rev-vdW-DF2's lattice (a = 3.215, c = 7.867 Å), and is 8.3 Å thick, with its lowest 57% of atoms held and Si outermost. In rev-vdW-DF2 it had the lowest surface energy of 19 endings of 9 low-index faces that aren't polar, each in its smallest cell, at chemical potentials midway between those of the film's equilibria with its two neighbouring solids. In rev-vdW-DF2's tests of this slab with Cl, CO and an adatom, a finer k-mesh than the energies' moved an energy of adsorption by up to 0.02 eV (1.8%), a wider cell (where the site was the same) by 0.03 eV (2.3%), and more held layers by 0.09 eV (7.4%), where the percentages are of those energies' mean size. Its outer atoms shift off their symmetric places, in patterns that lie within 0.02 eV a cell of one another. The film is taken to be this form of the crystal, though it may grow in another, or be amorphous.", "method": "Plane-wave PAW DFT in our DFT code. rev-vdW-DF2 made the structures and vibrations, from starts that learned potentials proposed, and r²SCAN+rVV10, optB88-vdW and RPBE are single points on those structures. optB88-vdW is close kin to rev-vdW-DF2, so their agreement shows little. RPBE has no dispersion, so it binds large fragments too weakly, to the slab and to each other. A star marks what is adsorbed. Energies are electronic, with no zero-point energy unless they say so. PET-MAD ran with D3 dispersion. The slab is Mo24Si60, with its lowest 48 atoms held, in a cell of 1.24 nm² by 27.5 Å, with a dipole correction. Its k-mesh is 2×2 shifted for structures and 3×3 for energies, which are extrapolated from a Gaussian smearing of 0.2 eV. Each energy had a search for lower electronic states. rev-vdW-DF2's also tested for a magnet, and the other methods have spin only where it found one. In a bond or a structure the slab's atoms are marked (s) and the layer's (l), and z is from the slab's highest atom under the layer alone. Atoms count as bonded within 1.22 times the sum of their covalent radii plus 0.1 Å, and hollows of different stacking aren't told apart. Wavenumbers are with the slab held still, so by the reduced mass the stretch of a bond to one of its atoms is too low, by up to about half where that atom is much the lighter. The layer is held still too, so the stretch of a heavy atom's bond to one of its light atoms can be several times too low. The layer's copies are spectators, and whatever the equation names is added to them. Every structure has that same count, which stay whole on the slab but are arranged anew, and its energy is taken against the layer alone, as its own search arranged it, which needn't be the lowest way. What is added can squeeze the spectators into the rest of a small cell, which can cost more than on a wide face at this coverage. Only a metal atom that is added, bare or in a complex, may bond to spectators, and not if one of its ligands is their like. Any other bond to one counts as another species, and so as another step. Whether such a layer would form, or last at a process's temperature, isn't tested here. Each reactant and product is at its lowest found, in a cell of its own with the whole layer. But MoOCl4* was sought by landing the free molecule, so a lower form may lie behind a barrier. A path may pass through such a form, and the values still count from the given one.", "the_layer_alone_in_rev-vdW-DF2": {"copies_by_their_bonds": {"Cl to 1 Si": 6, "Cl to 1 Mo and 1 Si": 2}, "it_rebuilds_the_face": "It moves atoms of the slab by up to about 1.4 Å."}, "search": "The learned potential PET-MAD began 18 scans and 40 guesses with the bonds half made, tried tops in 64 further arrangements of the spectators, and refined the lowest. DFT tried 2 of its lowest paths, and a lower one may exist. Moves between sites, of the spectators too, are taken to be faster than the step.", "known_errors": ["Against 15 barriers of small molecules on Ru, Rh, Ir and NiAl, derived from measurements (three are those of functionals that match molecular beams, one of them RPBE), the mean absolute error was 0.41 eV (46% of the mean size) in rev-vdW-DF2, 0.50 (55%) in r²SCAN+rVV10, 0.35 (39%) in optB88-vdW and 0.16 (18%) in RPBE. On average rev-vdW-DF2 put the 7 from the gas 0.56 eV (77%) too low, the 5 splittings on the surface 0.29 eV (31%) too low and the 3 recombinations 0.28 eV (22%) too high. In rev-vdW-DF2, 29 differences between them of over 0.2 eV (0.87 on average) were 58% off, and 86% had the right sign. So rev-vdW-DF2 missed our pass mark (0.2 eV and 25%, with differences under 50% off and 85% right in sign). RPBE met it. Trends between faces are barely tested. No measured case had a halogen, a precursor or a large ligand, or was on Mo or a silicide.", "In all 26 whole reactions that were checked against tabulated enthalpies (of metal halides, carbonyls and RuO₄), all four methods put the way from the gaseous precursor to the film too far uphill, by a mean 1.6 to 1.9 eV a molecule (47% to 57% of the mean size). Their spread doesn't show this error, and how it's shared among the steps is unknown.", "That check is of clean faces. Among spectators only two values were checked, water's binding among O on Ru and CO's barrier to burning among O on Rh (with 0.44 of a layer, against the measured 0.5), and the mean absolute error was 0.18 eV (20% of the mean size) in rev-vdW-DF2, 0.33 (37%) in r²SCAN+rVV10, 0.18 (21%) in optB88-vdW and 0.27 (30%) in RPBE. These are too few for a pass.", "A lower arrangement may exist. A fragment that is no step's reactant has seldom had such a start.", "Of 161 random states and tops on covered faces, a search twice as long from another seed found one lower by over 0.1 eV for 29 (18%), by 1.12 eV at most, and only a higher one for 25. It found one for 1 of the 2 that had none.", "In 14 random cases with no spin in the narrower cells, VASP's r²SCAN+rVV10 gave the saddles' heights over their two ends within 0.008 eV of this program's on average (1.0% of their mean size), and 0.04 eV at worst."], "outcome": "The top is a saddle that was converged on DFT's forces, with a negative curvature along its mode. DFT relaxations from its two sides gave the structures before and after it. Those could stop at 0.05 eV/Å, so either may be a shelf and no true minimum.", "top_above_the_reactants_eV": {"covered": {"rev-vdW-DF2": 0.65, "r²SCAN+rVV10": 0.63, "optB88-vdW": 0.83, "RPBE": 2.28, "range": "1.65 eV, 150% of their mean size (0.20 eV without RPBE)"}, "clean": {"rev-vdW-DF2": 0.19, "r²SCAN+rVV10": 0.17, "optB88-vdW": 0.18, "RPBE": 0.07}}, "top_above_the_free_molecule_eV": {"covered": {"rev-vdW-DF2": -0.48, "r²SCAN+rVV10": -0.86, "optB88-vdW": -0.48, "RPBE": 2.56, "range": "3.42 eV, 312% of their mean size (0.38 eV without RPBE)", "signs": "differ, but only by RPBE's"}, "clean": {"rev-vdW-DF2": -2.72, "r²SCAN+rVV10": -3.1, "optB88-vdW": -2.79, "RPBE": -1.48}}, "rise_of_the_top_from_the_clean_face_eV": {"rev-vdW-DF2": 2.24, "r²SCAN+rVV10": 2.23, "optB88-vdW": 2.31, "RPBE": 4.04, "range": "1.81 eV, 67% of their mean size (0.08 eV without RPBE)", "signs": "agree"}, "rates": {"about": "By transition-state theory, at kT/h over the highest in free energy of the top and the two sides, with no tunnelling, diffusion or count of equivalent paths. Where two fragments meet, a constant is per site, and is to be multiplied by both coverages. The adsorbate's atoms vibrate harmonically on a rigid slab, with imaginary modes and those under 50 cm⁻¹ raised to that, which understates the entropy of what is loosely bound. They leave out the layer's own vibrations and the entropy of its arrangements. The products apart have no energy here, so no rise to them is counted.", "°C": [200, 300, 400], "forward": {"rev-vdW-DF2_zero_point_change_to_the_top_eV": 0.01, "rev-vdW-DF2_prefactor_over_the_top_at_300_°C_per_s": "1.7e+10", "log10_rate_constant_per_s": {"rev-vdW-DF2": [3.2, 4.4, 5.3], "r²SCAN+rVV10": [3.4, 4.6, 5.4], "optB88-vdW": [1.3, 2.8, 3.9], "RPBE": [-14.2, -9.9, -7.0], "range": [17.6, 14.5, 12.4], "range_without_RPBE": [2.1, 1.8, 1.5]}}, "from_the_gas": {"about": "Of an ideal gas that is trapped at every collision, and then either leaves or takes this step, on 15 sites a nm². It assumes a free way to where the path begins, which may be a ready hole in the layer, so the real chance may be orders of magnitude lower.", "collisions_per_site_and_s_at_10_Pa": [5100.0, 4600.0, 4300.0], "log10_chance_per_collision_if_the_way_in_is_free": {"rev-vdW-DF2": [-1.9, -2.6, -3.1], "r²SCAN+rVV10": [0.0, -0.1, -0.4], "optB88-vdW": [-2.0, -2.7, -3.1], "RPBE": [-34.4, -29.4, -25.9], "range": [34.4, 29.3, 25.5], "range_without_RPBE": [2.0, 2.6, 2.7]}}}, "in_rev-vdW-DF2": {"apart": {"MoOCl4*": "Cl to 1 Si"}, "along_the_path": {"before": {"eV_against_the_top_on_the_structures_mesh": -0.15, "parting_Mo1–Cl3_Å": 2.61, "bonded": "Mo to 1 Mo and 3 Si; Cl to 1 Mo and 1 Si; Cl to 1 Si (×2); O to 1 Mo and 1 Si"}, "top": {"eV_against_the_top_on_the_structures_mesh": 0.0, "parting_Mo1–Cl3_Å": 3.18, "bonded": "Mo to 1 Mo and 4 Si; Cl to 1 Mo and 1 Si; Cl to 1 Si (×2); O to 1 Mo and 1 Si"}, "after": {"eV_against_the_top_on_the_structures_mesh": -0.01, "parting_Mo1–Cl3_Å": 3.39, "bonded": "Mo to 2 Mo and 4 Si; Cl to 1 Mo and 1 Si; Cl to 1 Si (×2); O to 1 Mo and 1 Si"}}, "at_the_top": {"bonds_to_the_slab_Å": {"Mo1–Si(s)": [2.58, 2.63, 2.69, 3.18], "Mo1–Mo(s)": [3.03], "Cl3–Si(s)": [2.18], "Cl3–Mo(s)": [2.52], "Cl4–Si(s)": [2.17], "Cl5–Si(s)": [2.48], "O6–Si(s)": [1.72], "O6–Mo(s)": [2.14]}, "own_bonds_Å": {"Mo1–Cl2": 2.4, "Mo1–Cl4": 2.62, "Mo1–Cl5": 2.4, "Mo1–O6": 1.97}, "bader_charge_e": -2.26, "bader_charges_e": {"Mo1": 1.28, "Cl2": -0.48, "Cl3": -0.64, "Cl4": -0.64, "Cl5": -0.49, "O6": -1.29}, "work_function_eV": {"the_layer_alone": 5.66, "with_it": 5.84}, "moment_of_the_cell_μB": 0.66, "wavenumbers_cm-1": "63 88 96 109 122 132 150 153 189 202 235 279 286 300 321 345 432 597", "to_the_nearest_spectators_Å": ["Cl3–Cl(l) 3.06", "Cl5–Cl(l) 3.10", "O6–Cl(l) 3.12"], "structure_Å": "Mo1 0.00 0.00 0.12; Cl2 0.02 -1.08 2.27; Cl3 -1.67 -2.70 0.19; Cl4 -2.11 0.97 1.33; Cl5 1.34 1.57 1.35; O6 1.23 -1.49 -0.27; Si(s) -0.24 0.25 -2.55; Mo(s) 2.14 -0.54 -1.96; Si(s) 1.32 1.83 -1.12; Si(s) -1.94 -1.11 -1.27; Si(s) -2.78 1.30 -0.70; Mo(s) -1.05 -3.89 -1.96; Si(s) 1.22 -2.95 -1.16; Cl(l) -2.93 -5.25 1.32; Cl(l) 0.43 4.53 1.36; Cl(l) 3.91 -1.77 1.30"}}, "notes": ["MoOCl4* is bound differently on the clean face (Mo to 1 Mo and 1 Si; Cl to 1 Si (×3)), so the two faces' values are of unlike states.", "In RPBE the reactant lies above the free molecule at this structure, so barriers and rates from that state mean little there."], "doubts": ["The barrier to getting through the layer from the gas has no estimate here, and may be what limits this step.", "Some of these results are doubtful; see the notes after them."], "notes_on_the_results": {"doubts": ["MoOCl4*, with the layer, moves an atom of the slab by about 1.4 Å, so it doesn't simply lie on the face as that was cut.", "In rev-vdW-DF2 1 of 6 starts of MoOCl4* didn't stay as they were. The lowest of those became MoOCl3* + Cl*, 0.24 eV below the given state, which may be short-lived.", "MoOCl4* on the clean face moves distant atoms of the slab by up to 0.46 Å, so its energy may include a change of the face itself.", "On PET-MAD 17 of 64 starts of MoOCl4* on the clean face broke up, so it may split as it lands. Its state is only the lowest that stayed whole.", "On a rigid slab the saddle has no imaginary mode, so its lowest one is left out of the rates.", "The top, with the layer, moves an atom of the slab by about 1.42 Å, so it doesn't simply lie on the face as that was cut.", "The clean face's top moves distant atoms of the slab by up to 0.42 Å, so its energy may include a change of the face itself."]}, "run_times": ["a search for a fragment's layers with the learned potential PET-MAD (102 atoms): 1,778 s on 16 vCPUs (AMD EPYC).", "anneals by molecular dynamics, and relaxations with a learned potential, and not DFT (92 atoms): 120 s on one shared H100.", "relaxations with a learned potential, and not DFT (92 atoms): 1 s on one shared H100.", "rev-vdW-DF2 relaxation of a slab in our DFT code, 5 runs (92 atoms): 47 to 99 s each on 16 vCPUs (AMD EPYC).", "rev-vdW-DF2 single point on a slab in our DFT code, with a search for lower electronic states, 4 runs (92 to 98 atoms): 52 to 1,487 s each on 16 vCPUs (AMD EPYC, Intel Xeon).", "a search for a fragment's poses with the learned potential PET-MAD (90 atoms): 503 s on 16 vCPUs (AMD EPYC).", "a search for a step's saddles with the learned potential PET-MAD, 2 runs (90 to 98 atoms): 1,440 to 2,702 s each on 16 vCPUs (AMD EPYC, Intel Xeon).", "a search for a fragment's poses among spectators with the learned potential PET-MAD (98 atoms): 1,841 s on 16 vCPUs (Intel Xeon).", "rev-vdW-DF2 search for a saddle and its ends in our DFT code, with the learned potential PET-MAD choosing the steps (98 atoms): 1,607 s on 16 vCPUs (Intel Xeon).", "r²SCAN+rVV10 single point on a slab in our DFT code, with a search for lower electronic states, 2 runs (92 to 98 atoms): 429 to 500 s each on 16 vCPUs (AMD EPYC, Intel Xeon).", "optB88-vdW single point on a slab in our DFT code, with a search for lower electronic states, 2 runs (92 to 98 atoms): 88 to 233 s each on 16 vCPUs (AMD EPYC).", "RPBE single point on a slab in our DFT code, with a search for lower electronic states, 2 runs (92 to 98 atoms): 59 to 349 s each on 16 vCPUs (Intel Xeon).", "rev-vdW-DF2 force constants of an adsorbate by finite differences in our DFT code (98 atoms): 647 s on 16 vCPUs (AMD EPYC)."]}